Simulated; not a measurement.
{"material": "monolayer InSe on Fe(110)", "family": "contacts to monolayer semiconductors", "design": {"channel": "InSe", "contact": "Fe", "face": null}, "system": "monolayer InSe on Fe(110)", "channel": "InSe", "contact": "Fe", "contact_structure": "bcc", "contact_face": "(110)", "method": "One unstrained sheet on a slab of the contact, relaxed in r²SCAN+rVV10 by our DFT code, with 0.1 eV of Gaussian smearing, from a structure that the learned potential PET-MAD had chosen and relaxed. The free sheet's HSE06 band edges, with spin–orbit shifts from r²SCAN in VASP, are placed by the electrostatic potential at the sheet's innermost atoms. The values are the cells' weighted mean.", "check_against_measurements": {"summary": "Against published spectra of 18 monolayers on clean conductors (such as those of Bruix et al.), hole barriers were 0.20 eV off (root mean square, and 0.64 at worst), and the change from one channel to another 0.13 eV off, while three monolayer transistors' electron barriers (Xing et al. and Liu et al.) were 0.16 to 0.63 eV under the calculated ones. The change from one contact to another is much less sure: in those spectra it was 0.23 eV off, no better than predicting no change (0.20), and in devices, mostly of thicker flakes that were calculated as one sheet, it was 0.34 eV off against 0.42, a gain that rests on one laboratory's series, with only 5 of 14 large calculated changes measured at half their size or more. One more measured contact gave no result, as its relaxation didn't settle. A later comparison, with one spectrum each of MoSSe, WSSe, PtTe₂, phosphorene, arsenene and PbI₂ (such as that of Sakano et al.), was worse: their hole barriers were 0.38 eV off (0.73 for phosphorene), and a change of channel 0.41 eV, against 0.73 for predicting none. Beyond those, only the dichalcogenides of Mo and W, PtSe₂, InSe and GaSe were compared. The other properties, the metallic compounds and most of the other contacts weren't.", "properties": {"electron barrier": {"bar": "missed, with an error of 0.23 eV in a change of contact in spectra, against 0.20 for predicting no change, though it met the bar in devices and, over all the spectra, for a change of channel", "least_change_taken_as_resolved": "0.45 eV"}, "hole barrier": {"bar": "missed, with an error of 0.23 eV in a change of contact in spectra, against 0.20 for predicting no change, though it met the bar in devices and, over all the spectra, for a change of channel", "least_change_taken_as_resolved": "0.45 eV"}}, "failed": {"a barrier's change between two contacts, against spectra": "an error in a change of 0.23 eV, against a bar of 0.40 and 0.20 for predicting no change, though it beat that against devices"}}, "limits": "This is an ideal, clean and static contact to an undoped sheet, unlike a metal that is evaporated straight onto one. The free sheet's edges are moved rigidly, which leaves out the contact's screening of the gap and the mixing of their states. Barriers read from transistors can be far lower. Only pure Fe, Co and Ni have spin, and no charge density wave is looked for, though a contact's free top layer can relax into one. The sheet can shift one thin slab's work function by up to about 0.3 eV.", "caution": "Some of these results are doubtful; see the notes after them.", "definitions": "The electron barrier is the sheet's conduction edge less the Fermi level, and the hole barrier the Fermi level less its valence edge. The spacing is between the two facing planes of atoms. The work of separation parts the two without letting either relax.", "free_sheet": {"structure": "GaSe type", "lattice_A": [4.007, 4.007], "ionisation_energy_eV": 6.473, "electron_affinity_eV": 4.061}, "values": {"electron_barrier_eV": 0.632, "hole_barrier_eV": 1.78, "work_function_of_slab_underside_eV": 5.085, "vacuum_level_change_on_adding_sheet_eV": -0.222, "rigid_work_of_separation_J_per_m2": 2.06, "spacing_between_outer_planes_A": 2.179}, "cells": [{"contact_thickness": "5 planes", "contact_strains": [-0.0082, -0.0283], "area_A2": 55.62, "weight": 0.5, "values": {"electron_barrier_eV": 0.67, "hole_barrier_eV": 1.742, "work_function_of_slab_underside_eV": 5.088, "vacuum_level_change_on_adding_sheet_eV": -0.185, "rigid_work_of_separation_J_per_m2": 2.011, "spacing_between_outer_planes_A": 2.191}, "largest_force_eV_per_A": 0.064, "structure_from_learned_potential": {"cell_A": [[4.007, 0.0, 0.0], [0.0, 13.881, 0.0], [0.0, 0.0, 29.197]], "symbols": ["In", "In", "Se", "Se", "In", "In", "Se", "Se", "In", "In", "Se", "Se", "In", "In", "Se", "Se", "Fe", "Fe", "Fe", "Fe", "Fe", "Fe", "Fe", "Fe", "Fe", "Fe", "Fe", "Fe", "Fe", "Fe", "Fe", "Fe", "Fe", "Fe", "Fe", "Fe", "Fe", "Fe", "Fe", "Fe", "Fe", "Fe", "Fe", "Fe", "Fe", "Fe", "Fe", "Fe", "Fe", "Fe", "Fe", "Fe", "Fe", "Fe", "Fe", "Fe", "Fe", "Fe", "Fe", "Fe", "Fe", "Fe", "Fe", "Fe", "Fe", "Fe"], "positions_A": [[3.978, 7.561, 20.851], [4.328, 7.472, 18.003], [4.002, 9.842, 22.197], [4.216, 9.75, 16.439], [6.002, 10.999, 20.906], [6.221, 10.838, 18.053], [6.005, 13.336, 22.163], [6.284, 13.171, 16.556], [3.994, 14.456, 20.852], [4.303, 14.292, 18.034], [3.981, 16.796, 22.079], [4.178, 16.623, 16.657], [5.977, 17.969, 20.815], [6.175, 17.85, 17.998], [5.988, 20.25, 22.124], [6.381, 20.104, 16.52], [-0.578, 0.024, 14.413], [1.422, 1.312, 14.398], [-0.542, 2.78, 14.424], [1.422, 4.258, 14.392], [-0.565, 5.557, 14.42], [1.462, 6.914, 14.409], [-0.554, 8.408, 14.414], [1.46, 9.717, 14.4], [-0.551, 11.037, 14.41], [1.457, 12.539, 14.409], [0.0, 12.493, 12.617], [2.004, 0.0, 12.617], [0.0, 1.388, 12.617], [2.004, 2.776, 12.617], [0.0, 4.164, 12.617], [2.004, 5.552, 12.617], [0.0, 6.941, 12.617], [2.004, 8.329, 12.617], [0.0, 9.717, 12.617], [2.004, 11.105, 12.617], [0.0, 11.105, 10.683], [2.004, 12.493, 10.683], [0.0, 13.881, 10.683], [2.004, 1.388, 10.683], [0.0, 2.776, 10.683], [2.004, 4.164, 10.683], [0.0, 5.552, 10.683], [2.004, 6.941, 10.683], [0.0, 8.329, 10.683], [2.004, 9.717, 10.683], [0.0, 9.717, 8.79], [2.004, 11.105, 8.79], [0.0, 12.493, 8.79], [2.004, 0.0, 8.79], [0.0, 1.388, 8.79], [2.004, 2.776, 8.79], [0.0, 4.164, 8.79], [2.004, 5.552, 8.79], [0.0, 6.941, 8.79], [2.004, 8.329, 8.79], [0.0, 8.329, 7.0], [2.004, 9.717, 7.0], [0.0, 11.105, 7.0], [2.004, 12.493, 7.0], [0.0, 0.0, 7.0], [2.004, 1.388, 7.0], [0.0, 2.776, 7.0], [2.004, 4.164, 7.0], [0.0, 5.552, 7.0], [2.004, 6.941, 7.0]]}, "structure_after_dft": {"cell_A": [[4.007, 0.0, 0.0], [0.0, 13.881, 0.0], [0.0, 0.0, 29.197]], "symbols": ["In", "In", "Se", "Se", "In", "In", "Se", "Se", "In", "In", "Se", "Se", "In", "In", "Se", "Se", "Fe", "Fe", "Fe", "Fe", "Fe", "Fe", "Fe", "Fe", "Fe", "Fe", "Fe", "Fe", "Fe", "Fe", "Fe", "Fe", "Fe", "Fe", "Fe", "Fe", "Fe", "Fe", "Fe", "Fe", "Fe", "Fe", "Fe", "Fe", "Fe", "Fe", "Fe", "Fe", "Fe", "Fe", "Fe", "Fe", "Fe", "Fe", "Fe", "Fe", "Fe", "Fe", "Fe", "Fe", "Fe", "Fe", "Fe", "Fe", "Fe", "Fe"], "positions_A": [[3.479, 6.99, 20.924], [5.187, 7.513, 18.545], [3.704, 9.373, 22.258], [3.915, 9.764, 16.613], [5.712, 10.645, 21.158], [5.93, 10.558, 18.346], [5.779, 12.942, 22.478], [5.994, 13.112, 17.01], [3.776, 14.108, 21.231], [3.987, 14.244, 18.435], [3.751, 16.401, 22.499], [4.108, 16.579, 17.15], [5.746, 17.61, 21.265], [6.104, 17.93, 18.471], [5.522, 19.913, 22.462], [6.882, 19.961, 16.778], [0.004, -0.014, 14.726], [2.011, 1.408, 14.685], [0.021, 2.75, 14.739], [2.019, 4.146, 14.743], [0.013, 5.537, 14.683], [1.988, 6.955, 14.684], [-0.006, 8.291, 14.681], [1.988, 9.72, 14.716], [-0.008, 11.158, 14.638], [2.001, 12.495, 14.679], [0.0, 12.493, 12.643], [2.004, 0.0, 12.643], [0.0, 1.388, 12.643], [2.004, 2.776, 12.643], [0.0, 4.164, 12.643], [2.004, 5.552, 12.643], [0.0, 6.941, 12.643], [2.004, 8.329, 12.643], [0.0, 9.717, 12.643], [2.004, 11.105, 12.643], [0.0, 11.105, 10.595], [2.004, 12.493, 10.595], [0.0, 13.881, 10.595], [2.004, 1.388, 10.595], [0.0, 2.776, 10.595], [2.004, 4.164, 10.595], [0.0, 5.552, 10.595], [2.004, 6.941, 10.595], [0.0, 8.329, 10.595], [2.004, 9.717, 10.595], [0.0, 9.717, 8.548], [2.004, 11.105, 8.548], [0.0, 12.493, 8.548], [2.004, 0.0, 8.548], [0.0, 1.388, 8.548], [2.004, 2.776, 8.548], [0.0, 4.164, 8.548], [2.004, 5.552, 8.548], [0.0, 6.941, 8.548], [2.004, 8.329, 8.548], [0.0, 8.329, 6.515], [2.004, 9.717, 6.515], [0.0, 11.105, 6.515], [2.004, 12.493, 6.515], [0.0, 0.0, 6.515], [2.004, 1.388, 6.515], [0.0, 2.776, 6.515], [2.004, 4.164, 6.515], [0.0, 5.552, 6.515], [2.004, 6.941, 6.515]]}}, {"contact_thickness": "6 planes", "contact_strains": [-0.0082, -0.0283], "area_A2": 55.62, "weight": 0.5, "values": {"electron_barrier_eV": 0.594, "hole_barrier_eV": 1.818, "work_function_of_slab_underside_eV": 5.083, "vacuum_level_change_on_adding_sheet_eV": -0.26, "rigid_work_of_separation_J_per_m2": 2.11, "spacing_between_outer_planes_A": 2.167}, "largest_force_eV_per_A": 0.138, "structure_from_learned_potential": {"cell_A": [[4.007, 0.0, 0.0], [0.0, 13.881, 0.0], [0.0, 0.0, 31.071]], "symbols": ["In", "In", "Se", "Se", "In", "In", "Se", "Se", "In", "In", "Se", "Se", "In", "In", "Se", "Se", "Fe", "Fe", "Fe", "Fe", "Fe", "Fe", "Fe", "Fe", "Fe", "Fe", "Fe", "Fe", "Fe", "Fe", "Fe", "Fe", "Fe", "Fe", "Fe", "Fe", "Fe", "Fe", "Fe", "Fe", "Fe", "Fe", "Fe", "Fe", "Fe", "Fe", "Fe", "Fe", "Fe", "Fe", "Fe", "Fe", "Fe", "Fe", "Fe", "Fe", "Fe", "Fe", "Fe", "Fe", "Fe", "Fe", "Fe", "Fe", "Fe", "Fe", "Fe", "Fe", "Fe", "Fe", "Fe", "Fe", "Fe", "Fe", "Fe", "Fe"], "positions_A": [[3.969, 7.538, 22.735], [4.333, 7.476, 19.888], [4.0, 9.826, 24.071], [4.21, 9.75, 18.32], [6.0, 10.99, 22.788], [6.213, 10.836, 19.935], [5.997, 13.32, 24.06], [6.279, 13.169, 18.437], [3.985, 14.439, 22.747], [4.298, 14.28, 19.925], [3.976, 16.783, 23.965], [4.176, 16.614, 18.544], [5.972, 17.951, 22.697], [6.173, 17.848, 19.878], [5.978, 20.231, 24.01], [6.387, 20.106, 18.405], [-0.584, 0.022, 16.298], [1.417, 1.311, 16.282], [-0.545, 2.78, 16.308], [1.419, 4.259, 16.275], [-0.568, 5.555, 16.304], [1.459, 6.914, 16.292], [-0.559, 8.406, 16.298], [1.454, 9.715, 16.284], [-0.557, 11.038, 16.294], [1.451, 12.537, 16.291], [0.0, 12.493, 14.498], [2.004, 0.0, 14.498], [0.0, 1.388, 14.498], [2.004, 2.776, 14.498], [0.0, 4.164, 14.498], [2.004, 5.552, 14.498], [0.0, 6.941, 14.498], [2.004, 8.329, 14.498], [0.0, 9.717, 14.498], [2.004, 11.105, 14.498], [0.0, 11.105, 12.566], [2.004, 12.493, 12.566], [0.0, 13.881, 12.566], [2.004, 1.388, 12.566], [0.0, 2.776, 12.566], [2.004, 4.164, 12.566], [0.0, 5.552, 12.566], [2.004, 6.941, 12.566], [0.0, 8.329, 12.566], [2.004, 9.717, 12.566], [0.0, 9.717, 10.69], [2.004, 11.105, 10.69], [0.0, 12.493, 10.69], [2.004, 0.0, 10.69], [0.0, 1.388, 10.69], [2.004, 2.776, 10.69], [0.0, 4.164, 10.69], [2.004, 5.552, 10.69], [0.0, 6.941, 10.69], [2.004, 8.329, 10.69], [0.0, 8.329, 8.793], [2.004, 9.717, 8.793], [0.0, 11.105, 8.793], [2.004, 12.493, 8.793], [0.0, 0.0, 8.793], [2.004, 1.388, 8.793], [0.0, 2.776, 8.793], [2.004, 4.164, 8.793], [0.0, 5.552, 8.793], [2.004, 6.941, 8.793], [0.0, 6.941, 7.0], [2.004, 8.329, 7.0], [0.0, 9.717, 7.0], [2.004, 11.105, 7.0], [0.0, 12.493, 7.0], [2.004, 13.881, 7.0], [0.0, 1.388, 7.0], [2.004, 2.776, 7.0], [0.0, 4.164, 7.0], [2.004, 5.552, 7.0]]}, "structure_after_dft": {"cell_A": [[4.007, 0.0, 0.0], [0.0, 13.881, 0.0], [0.0, 0.0, 31.071]], "symbols": ["In", "In", "Se", "Se", "In", "In", "Se", "Se", "In", "In", "Se", "Se", "In", "In", "Se", "Se", "Fe", "Fe", "Fe", "Fe", "Fe", "Fe", "Fe", "Fe", "Fe", "Fe", "Fe", "Fe", "Fe", "Fe", "Fe", "Fe", "Fe", "Fe", "Fe", "Fe", "Fe", "Fe", "Fe", "Fe", "Fe", "Fe", "Fe", "Fe", "Fe", "Fe", "Fe", "Fe", "Fe", "Fe", "Fe", "Fe", "Fe", "Fe", "Fe", "Fe", "Fe", "Fe", "Fe", "Fe", "Fe", "Fe", "Fe", "Fe", "Fe", "Fe", "Fe", "Fe", "Fe", "Fe", "Fe", "Fe", "Fe", "Fe", "Fe", "Fe"], "positions_A": [[3.91, 6.962, 22.88], [5.907, 7.507, 20.641], [3.911, 9.316, 24.254], [4.008, 9.686, 18.578], [5.912, 10.596, 23.146], [6.001, 10.506, 20.328], [5.922, 12.876, 24.518], [5.952, 12.944, 19.01], [3.919, 14.028, 23.264], [3.946, 14.003, 20.461], [3.912, 16.352, 24.482], [3.929, 16.297, 19.079], [5.915, 17.559, 23.258], [5.932, 17.526, 20.435], [5.914, 19.874, 24.418], [6.0, 19.526, 18.602], [0.004, -0.025, 16.663], [2.001, 1.402, 16.64], [-0.008, 2.742, 16.671], [1.994, 4.109, 16.609], [-0.006, 5.546, 16.776], [1.993, 6.987, 16.586], [0.0, 8.309, 16.607], [1.992, 9.729, 16.686], [-0.001, 11.161, 16.616], [1.991, 12.512, 16.648], [0.0, 12.493, 14.598], [2.004, 0.0, 14.598], [0.0, 1.388, 14.598], [2.004, 2.776, 14.598], [0.0, 4.164, 14.598], [2.004, 5.552, 14.598], [0.0, 6.941, 14.598], [2.004, 8.329, 14.598], [0.0, 9.717, 14.598], [2.004, 11.105, 14.598], [0.0, 11.105, 12.549], [2.004, 12.493, 12.549], [0.0, 13.881, 12.549], [2.004, 1.388, 12.549], [0.0, 2.776, 12.549], [2.004, 4.164, 12.549], [0.0, 5.552, 12.549], [2.004, 6.941, 12.549], [0.0, 8.329, 12.549], [2.004, 9.717, 12.549], [0.0, 9.717, 10.496], [2.004, 11.105, 10.496], [0.0, 12.493, 10.496], [2.004, 0.0, 10.496], [0.0, 1.388, 10.496], [2.004, 2.776, 10.496], [0.0, 4.164, 10.496], [2.004, 5.552, 10.496], [0.0, 6.941, 10.496], [2.004, 8.329, 10.496], [0.0, 8.329, 8.449], [2.004, 9.717, 8.449], [0.0, 11.105, 8.449], [2.004, 12.493, 8.449], [0.0, 0.0, 8.449], [2.004, 1.388, 8.449], [0.0, 2.776, 8.449], [2.004, 4.164, 8.449], [0.0, 5.552, 8.449], [2.004, 6.941, 8.449], [0.0, 6.941, 6.413], [2.004, 8.329, 6.413], [0.0, 9.717, 6.413], [2.004, 11.105, 6.413], [0.0, 12.493, 6.413], [2.004, 13.881, 6.413], [0.0, 1.388, 6.413], [2.004, 2.776, 6.413], [0.0, 4.164, 6.413], [2.004, 5.552, 6.413]]}}], "notes_on_the_results": {"notes": ["in the first cell, the atoms of the sheet's lowest plane lie from 1.92 to 2.45 Å over the contact's top plane, and the barriers are means over places that differ by up to 0.32 eV", "in the second cell, the atoms of the sheet's lowest plane lie from 1.93 to 2.43 Å over the contact's top plane, and the barriers are means over places that differ by up to 0.26 eV", "a bond in the sheet has changed by over 10%, so the barriers only say where the free sheet's edges would lie"]}, "run_times": ["starting structure from the learned potential PET-MAD, 2 runs (66 to 76 atoms): 103 to 110 s each on 16 vCPUs (AMD EPYC).", "r²SCAN+rVV10 relaxation in our DFT code, 4 runs (66 to 76 atoms): 3,715 to 3,908 s each on 60 vCPUs (AMD EPYC).", "r²SCAN+rVV10 single point in our DFT code, 2 runs (66 to 76 atoms): 680 to 773 s each on 60 vCPUs (AMD EPYC).", "r²SCAN+rVV10 single points on the whole and its two parts in our DFT code, 2 runs (66 to 76 atoms): 762 to 1,070 s each on 60 vCPUs (AMD EPYC, Intel Xeon)."]}